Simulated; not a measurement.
{"formula": "Ba5PdAu2N", "space_group": "Cmc2_1", "property": "electric field gradients and quadrupole couplings", "method": {"name": "r²SCAN", "program": "dft", "known_error": "These runs use's own PAW data, which differ from the ground state's."}, "notes": ["The gradients are for atoms at rest. Vzz is the tensor's principal value of largest size. A coupling is the size of eQVzz/h, for the isotope's tabulated quadrupole moment Q (Stone, IAEA, INDC(NDS)-0833, 2021). A site's number counts its element's sites in the structure's order.", "Spin–orbit coupling is left out, which can move the gradients at and beside Au. In our tests it moved some heavy elements' by next to nothing, and Bi's in Bi₂Se₃ by over half."], "caution": "Some of these results are doubtful; see the notes after them.", "structure": {"cell": {"a": 4.645, "b": 19.05, "c": 13.78}, "sites": [["Ba", "4a", 0, 0.0144, 0], ["Ba", "4a", 0, 0.1263, 0.2261], ["Ba", "4a", 0, 0.1611, 0.6093], ["Ba", "4a", 0, 0.2241, 0.906], ["Ba", "4a", 0, 0.461, 0.2556], ["Pd", "4a", 0, 0.2953, 0.2526], ["Au", "4a", 0, 0.3562, 0.5415], ["Au", "4a", 0, 0.3958, 0.9154], ["N", "4a", 0, 0.0206, 0.6683]], "relaxed_in": "r²SCAN", "starting_structure": "a calculated one from the Alexandria database"}, "values": {"sites": {"Ba1": {"Vzz_1e21_V_per_m2": 4.48, "asymmetry": 0.83, "isotope": "137Ba", "quadrupole_coupling_size_MHz": 25.6, "highest_NQR_line_MHz": 14.2}, "Ba2": {"Vzz_1e21_V_per_m2": -10.4, "asymmetry": 0.6, "isotope": "137Ba", "quadrupole_coupling_size_MHz": 59.3, "highest_NQR_line_MHz": 31.4}, "Ba3": {"Vzz_1e21_V_per_m2": -8.65, "asymmetry": 0.32, "isotope": "137Ba", "quadrupole_coupling_size_MHz": 49.3, "highest_NQR_line_MHz": 25.1}, "Ba4": {"Vzz_1e21_V_per_m2": 5.26, "asymmetry": 0.94, "isotope": "137Ba", "quadrupole_coupling_size_MHz": 30.0, "highest_NQR_line_MHz": 17.1}, "Ba5": {"Vzz_1e21_V_per_m2": -20.3, "asymmetry": 0.47, "isotope": "137Ba", "quadrupole_coupling_size_MHz": 116, "highest_NQR_line_MHz": 59.9}, "Pd": {"Vzz_1e21_V_per_m2": null}, "Au1": {"Vzz_1e21_V_per_m2": -7.39, "asymmetry": 0.86, "Vzz_axis": "at 79° to its shortest bond (to Ba)", "isotope": "197Au", "quadrupole_coupling_size_MHz": 97.8, "highest_NQR_line_MHz": 54.5}, "Au2": {"Vzz_1e21_V_per_m2": 8.54, "asymmetry": 0.74, "Vzz_axis": "towards a neighbouring Ba", "isotope": "197Au", "quadrupole_coupling_size_MHz": 113, "highest_NQR_line_MHz": 61.4}, "N": {"Vzz_1e21_V_per_m2": -1.29, "asymmetry": 0.39, "isotope": "14N", "quadrupole_coupling_size_MHz": 0.638, "highest_NQR_line_MHz": 0.54}}}, "ground_state": {"method": "r²SCAN", "program": "dft", "energy_above_hull_meV_per_atom": 64, "magnetic_order": "none"}, "notes_on_the_results": {"notes": ["In 10²¹ V/m², Vzz comes out as −4.79 (asymmetry 0.05) at Pd. That isn't given as a value, since it's what is left of large parts that cancel, on which our codes have disagreed.", "By Löwdin's projections in the DFT code, Au1's d orbitals hold 9.74 electrons, and dxy + dx²−y² − (dxz + dyz)/2 − dz² is −0.02, with z along the axis of Vzz; Au2's d orbitals hold 9.74 electrons, and dxy + dx²−y² − (dxz + dyz)/2 − dz² is +0.01, with z along the axis of Vzz. These counts move charge from anions to cations, so they compare only between sites with like neighbours, and to about 0.03 electron. A positive imbalance makes Vzz more positive, but uneven p orbitals, which aren't counted, often outweigh it.", "The gradient at Au1 and Au2 is less sure than the known error says. Those of linear gold(I) were 11 to 38% too small, and those of square-planar gold(III) up to 1.9 mm/s off, most of all where the measured one is near zero.", "At Ba1, Ba2, Ba3, Ba4, Ba5 and N, a coarser mesh of k-points may change the gradient by up to a quarter, or by 0.04 × 10²¹ V/m² where it is small.", "Where the asymmetry is near 1, Vzz's sign and axis say little."]}, "run_times": {"this_property": ["r²SCAN single point with electric field gradients (18 atoms, 432 k-points): 2.1 min on 16 vCPUs (Intel Xeon).", "r²SCAN single point with electric field gradients on a coarser k-mesh as a check (18 atoms, 180 k-points): 4.1 min on 4 vCPUs (Intel Xeon).", "r²SCAN single point (18 atoms, 180 k-points): 46 s on 16 vCPUs (AMD EPYC).", "Together these used 62 vCPU-minutes."]}}